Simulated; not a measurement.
{"property": "XPS core-level shifts at a defect", "host": "bulk 2H-WS₂", "formula": "WS2", "space_group": "P6_3/mmc", "defect": "N on a site of S next to a vacancy of S", "symbol": "N_S–v_S(-1)", "charge": -1, "series": ["Core-level shifts of N in bulk 2H-WS₂", "Core-level shifts of the host's atoms around a guest on a site of S next to a vacancy of S in bulk 2H-WS₂"], "method": "Every value is calculated by DFT, and not measured, in the plane-wave PAW program VASP 6.6.1. The cell has 120 sites, on the measured lattice (Schutte et al., Journal of Solid State Chemistry, 1987, doi:10.1016/0022-4596(87)90057-0), with one mean-value k-point, a cutoff of 410 eV and the PAW files N, S_GW and W_sv. The start is the lowest state of this charge in an earlier search of many sites, shapes and spins, in r²SCAN and HSE06. Its relaxation is in the meta-GGA r²SCAN, as a closed shell. That state's bonds, charges and core levels are used to choose at most three atoms, within 5.5 Å of the defect. On that structure, r²SCAN, the screened hybrid HSE06 and the GGA PBEsol give each one's binding energy as the difference of two total energies (ΔSCF), without and with a whole core hole. Its electron leaves the cell, the valence electrons relax, and the atoms and the other core electrons are held. The hole has no spin, and there is no spin–orbit coupling. Such an energy holds a constant of the PAW file, so only its shift is given, from a reference in the same supercell. Our own code aligns each cell with the perfect one by its far atoms' core levels, and takes out the potential of a charged defect's images, as Kumagai and Oba's point charges (Phys. Rev. B 89, 195205) in the crystal's calculated static permittivity. Bader charges are from critic2, with the smooth valence density summed in the whole density's basins, so they can differ from all-electron ones. The warm-ups start from neutral atoms' density, which in a charged cell draws a harmless warning from VASP's mixer (BRMIX).", "definitions": "A positive shift is to a higher binding energy. It's that between two peaks of one sample, with one Fermi level, in the limit of few defects. A defect that moves the Fermi level also moves all the peaks together, which isn't counted. A charged defect's own potential is counted, with no screening by free carriers or by a nearby defect of the other sign. The initial-state part is from the Kohn–Sham core level in the ground state, and the screening part is the rest, which is negative where the electrons screen the hole better than at the reference. The final state is the one that an SCF with a closed shell reached, and there are no satellites, widths or intensities. Few atoms lie beside a dilute defect, so a shift doesn't show that its peak could be seen. A small v is a vacancy.", "lab_check": "This method missed its lab check, whose mark was a mean miss of 25%. On 36 shifts of a host's atom with one or two known bonds changed, r²SCAN's mean miss was 0.63 eV, or 56% of the measured shifts' mean size (59% in HSE06 and 52% in PBEsol). Of the 34 that were measured at 0.3 eV or more, it gave 33 the right sign and 1 almost no shift, but it gave the smaller shift of Si–H in silicon the wrong sign. All are lines of O, C, Si, Ge or As, so no metal's line was checked, and none was measured at a lone defect in a bulk crystal. They are of the same bond at a surface, at an interface or in a film, where its strain, screening and charge differ. Our shift was too large in 13 of the 14 where our defect was charged (mostly O–H), and too small in 15 of the 22 where it was neutral. On 6 shifts between two forms of a guest, mostly in heavily doped or implanted samples, r²SCAN's mean miss was 2.55 eV (89%), with every sign right. Most of that miss is from two shifts in SiO₂ between forms of opposite charge, which it made about 2.5 times too large.", "known_error": "In our tests in r²SCAN, a cell about twice as large moved 35 shifts at 16 charged defects by a mean 0.02 eV (1.5% of their mean size) and at most 0.08, and 12 shifts at 6 neutral ones by a mean 0.04 eV (6%) and at most 0.15, at a deep defect in silicon. A cutoff of 600 eV with harder PAW files for the light elements moved 20 shifts by a mean 0.01 eV (0.7%). Like atoms' core levels in the perfect cells differ by up to 0.04 eV, and mostly by under 0.01, so a shift of under 0.1 eV means little. Searching 61 defects again, with three times the random moves, found a lower state at 7 of their 183 stable charges (4%).", "notes": ["In our tests on a few gas molecules, the frozen core of this PAW file for S made S 2p shifts about 6% larger than all-electron ΔSCF's in PySCF."], "lines": [{"line": "N 1s", "atom": "N1", "which": "the defect's own N", "neighbours_in_r²SCAN": "3 W at 1.99 to 2.05 Å", "Bader_charge_in_r²SCAN_e": -1.23, "against": "the line of N_S(-1) in the same crystal", "shift_eV": {"r²SCAN": 0.13, "HSE06": 0.14, "PBEsol": 0.13}, "agreement_between_methods": "The three methods agree on the sign. They span 0.01 eV, or 8% of their mean size.", "parts_in_r²SCAN_eV": {"initial_state": 0.17, "screening": -0.04}, "alignment_and_images_included_in_r²SCAN_eV": -0.09, "reference_sites_in_r²SCAN": [{"neighbours": "3 W at 2.03 Å", "Bader_charge_e": -1.23}]}, {"line": "W 4f", "atom": "W2", "which": "the W whose bonds the defect changes most, or one of several such, which is on or near a site of its own, 2.0 Å from the nearest part of the defect", "neighbours_in_r²SCAN": "1 N at 1.99 Å and 4 S at 2.39 to 2.41 Å", "Bader_charge_in_r²SCAN_e": 1.37, "against": "the line of W in the perfect crystal", "shift_eV": {"r²SCAN": -0.49, "HSE06": -0.45, "PBEsol": -0.5}, "agreement_between_methods": "The three methods agree on the sign. They span 0.05 eV, or 10% of their mean size.", "parts_in_r²SCAN_eV": {"initial_state": -0.47, "screening": -0.02}, "alignment_and_images_included_in_r²SCAN_eV": -0.44, "reference_sites_in_r²SCAN": [{"neighbours": "6 S at 2.40 Å", "Bader_charge_e": 1.38}]}, {"line": "S 2p", "atom": "S15", "which": "of the S at and around the defect, the one with the largest initial-state shift, which is on or near a site of its own, 3.2 Å from the nearest part of the defect", "neighbours_in_r²SCAN": "3 W at 2.37 to 2.39 Å", "Bader_charge_in_r²SCAN_e": -0.73, "against": "the line of S in the perfect crystal", "shift_eV": {"r²SCAN": -0.56, "HSE06": -0.57, "PBEsol": -0.54}, "agreement_between_methods": "The three methods agree on the sign. They span 0.03 eV, or 5% of their mean size.", "parts_in_r²SCAN_eV": {"initial_state": -0.59, "screening": 0.03}, "alignment_and_images_included_in_r²SCAN_eV": -0.44, "reference_sites_in_r²SCAN": [{"neighbours": "3 W at 2.40 Å", "Bader_charge_e": -0.69}]}], "structure_in_r²SCAN": {"shape": "One N lies 0.56 Å from a 3-fold site of S, with 3 W at 1.99 to 2.05 Å. A 3-fold site of S is empty, 3.13 Å from the N.", "largest_force_eV_per_Å": 0.03, "triplet_above_the_closed_shell_at_this_structure_and_k_point_eV": 1.06, "nearest_and_most_shifted_atoms": {"columns": "atom, x, y and z (Å from the defect's middle), Bader charge (e), and initial-state shift (eV; N 1s, S 2p and W 4f) from its own site in the perfect crystal, or for one of the defect's own atoms from its reference", "rows": ["N1 -0.771 -1.336 -0.279 -1.23 +0.17", "W2 -0.757 0.341 -1.357 +1.37 -0.47", "W3 0.701 -2.233 -1.333 +1.52 -0.43", "W4 -2.296 -2.249 -1.308 +1.50 -0.43", "W5 0.783 3.069 -1.313 +1.15 -0.55", "W6 2.269 0.472 -1.322 +1.15 -0.51", "S7 -0.818 -1.381 -3.020 -0.66 -0.47", "S8 2.234 -1.317 0.271 -0.73 -0.54", "S9 -2.260 1.286 0.259 -0.73 -0.49", "S10 -0.756 3.988 0.288 -0.72 -0.38", "S11 3.833 1.337 0.283 -0.72 -0.37", "S12 2.316 3.988 0.293 -0.72 -0.37", "S13 0.754 -4.048 0.273 -0.71 -0.47", "S14 -3.889 -1.399 0.291 -0.71 -0.46", "S15 0.748 1.328 -2.924 -0.73 -0.59", "S16 -2.351 -4.066 0.281 -0.71 -0.45"]}, "references": {"N_S(-1)": "One N lies 0.53 Å from a 3-fold site of S, with 3 W at 2.03 Å."}, "primitive_cell_Å": ["3.1530 0.0000 0.0000", "-1.5765 2.7306 0.0000", "0.0000 0.0000 12.3230"], "supercell_matrix": [[0, -4, 0], [1, 0, 1], [-5, -3, 0]], "nearest_image_Å": 12.6}, "run_times": ["r²SCAN relaxation in VASP, with core levels and a triplet's single point, 2 runs (119 to 120 atoms): 841 to 993 s each on 16 vCPUs (AMD EPYC).", "r²SCAN relaxation of the perfect cell in VASP, with core levels (120 atoms): 314 s on 16 vCPUs (AMD EPYC).", "r²SCAN single point in VASP, and its Bader charges in critic2, 3 runs (119 to 120 atoms): 170 to 245 s each on 16 vCPUs (AMD EPYC).", "r²SCAN single points without a core hole and with each, in VASP, from a semilocal warm-up, 4 runs (119 to 120 atoms): 238 to 934 s each on 16 vCPUs (AMD EPYC, Intel Xeon).", "HSE06 single point without a core hole, in VASP, from a semilocal warm-up, 3 runs (119 to 120 atoms): 916 to 1,902 s each on 16 vCPUs (AMD EPYC, Intel Xeon).", "HSE06 single point with a core hole, in VASP, from a semilocal warm-up, 6 runs (119 to 120 atoms): 984 to 2,239 s each on 16 vCPUs (AMD EPYC, Intel Xeon).", "PBEsol single points without a core hole and with each, in VASP, from a semilocal warm-up, 4 runs (119 to 120 atoms): 229 to 654 s each on 16 vCPUs (AMD EPYC, Intel Xeon).", "PBEsol single point without a core hole, in VASP, from a semilocal warm-up (120 atoms): 103 s on 16 vCPUs (AMD EPYC)."]}